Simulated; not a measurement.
{"formula": "MgSiN2", "space_group": "I-42d", "property": "phonon spectrum", "method": {"name": "harmonic phonons by finite displacements in r²SCAN", "program": "The DFT code for the forces and phonopy 4.13 for the interpolation, with our own scripts for the force constants and sums", "known_error": "In our tests of r²SCAN on insulators without moments, the highest optical frequency at Γ, without any longitudinal shift, was typically 1.3% from the measured one (91 crystals) and the entropy at 298 K 1.2% (62), with nine in ten within about 6 and 4%, but one soft polar mode was 30% too low."}, "notes": ["The force constants are from frozen waves at 10 distinct wavevectors, on a superlattice that is at least 12 Å across.", "The LO–TO splitting is from Born charges and ε∞ found by perturbation theory with r²SCAN.", "The optical frequencies at Γ are without the shift of the longitudinal modes.", "The sums over the modes are given whether or not the crystal survives to each temperature, and leave out anharmonicity and thermal expansion.", "An instability between the calculated wavevectors could be missed, as could a weak one to a uniform strain.", "The Debye temperature is that of a Debye spectrum with the same mean frequency, and can lie far from the usual one, which rests on the sound waves.", "The dispersion's lines are in the reciprocal axes of the conventional cell, and run from Γ up to the wave that doubles the primitive cell. A point with * is interpolated, which is least sure for the lowest branches, and can make a real mode imaginary. At ζ = 0 the longitudinal modes have their shift for that direction.", "Wavevectors q are in the reciprocal axes of the conventional cell.", "The remaining notes are on the crystal's structure and ground state.", "The gap in r²SCAN is typically 20 to 30% too narrow, by our tests."], "values": {"has_imaginary_modes": false, "highest_frequency_cm-1": 1014, "optical_frequencies_at_gamma_cm-1": [302, 328, 331, 331, 395, 395, 484, 484, 520, 520, 551, 570, 593, 631, 728, 738, 738, 859, 859, 859, 887], "highest_longitudinal_frequency_at_gamma_cm-1": 1014, "frequencies_at_zone_boundary_cm-1": {"q = (1/2, 1/2, 0)": [176, 176, 238, 238, 286, 286, 346, 346, 434, 434, 481, 481, 514, 514, 594, 594, 703, 703, 775, 775, 853, 853, 932, 932], "q = (1/2, 0, 1/2)": [179, 191, 252, 259, 283, 328, 369, 385, 390, 419, 461, 475, 488, 548, 581, 611, 650, 725, 742, 814, 851, 864, 936, 955], "q = (0, 0, 1)": [218, 218, 253, 253, 280, 280, 344, 344, 380, 380, 503, 503, 525, 525, 599, 599, 709, 709, 781, 781, 854, 854, 962, 962]}, "dispersion_cm-1": {"(ζ, 0, 0)": {"ζ = 0": [0, 0, 0, 302, 328, 331, 331, 395, 411, 484, 487, 520, 544, 551, 570, 593, 631, 728, 738, 792, 859, 859, 887, 1009], "ζ = 1/4*": [108, 126, 182, 267, 278, 349, 358, 384, 400, 465, 473, 487, 534, 559, 583, 588, 640, 731, 732, 804, 850, 868, 898, 996], "ζ = 1/2": [164, 202, 231, 260, 337, 345, 351, 357, 365, 416, 454, 487, 509, 548, 587, 601, 656, 714, 744, 826, 847, 865, 924, 968], "ζ = 3/4*": [183, 208, 255, 261, 298, 317, 332, 345, 387, 420, 477, 500, 510, 516, 598, 603, 675, 708, 766, 820, 851, 857, 950, 955], "ζ = 1": [218, 218, 253, 253, 280, 280, 344, 344, 380, 380, 503, 503, 525, 525, 599, 599, 709, 709, 781, 781, 854, 854, 962, 962]}, "(ζ, ζ, 0)": {"ζ = 0": [0, 0, 0, 302, 328, 331, 331, 395, 411, 484, 487, 520, 544, 551, 570, 593, 631, 728, 738, 792, 859, 859, 887, 1009], "ζ = 1/8*": [77, 97, 129, 277, 301, 345, 346, 391, 406, 469, 486, 502, 521, 560, 591, 593, 635, 727, 738, 794, 858, 859, 892, 1002], "ζ = 1/4": [151, 184, 213, 252, 269, 335, 340, 356, 413, 456, 481, 486, 500, 555, 588, 612, 648, 733, 734, 795, 856, 858, 902, 984], "ζ = 3/8*": [184, 202, 217, 244, 288, 294, 331, 366, 392, 464, 474, 485, 499, 536, 588, 607, 676, 721, 752, 790, 853, 856, 915, 957], "ζ = 1/2": [176, 176, 238, 238, 286, 286, 346, 346, 434, 434, 481, 481, 514, 514, 594, 594, 703, 703, 775, 775, 853, 853, 932, 932]}, "(0, 0, ζ)": {"ζ = 0": [0, 0, 0, 328, 331, 331, 332, 395, 395, 484, 484, 520, 520, 551, 593, 631, 665, 728, 738, 738, 859, 859, 887, 1014], "ζ = 1/4*": [78, 78, 85, 318, 318, 318, 328, 395, 395, 485, 485, 521, 521, 540, 592, 623, 673, 726, 744, 744, 858, 858, 895, 1011], "ζ = 1/2": [149, 149, 165, 293, 293, 295, 321, 384, 384, 491, 491, 503, 523, 523, 593, 612, 687, 723, 759, 759, 857, 857, 914, 1000], "ζ = 3/4*": [201, 201, 227, 271, 278, 278, 330, 361, 361, 445, 500, 500, 525, 525, 596, 603, 699, 717, 774, 774, 855, 855, 938, 983], "ζ = 1": [218, 218, 253, 253, 280, 280, 344, 344, 380, 380, 503, 503, 525, 525, 599, 599, 709, 709, 781, 781, 854, 854, 962, 962]}}, "density_of_states": {"bin_width_cm-1": 100, "percent_of_modes": [0, 6, 14, 16, 14, 13, 8, 10, 11, 8, 0]}, "mean_frequency_cm-1": 530, "mean_frequency_by_element_cm-1": {"Mg": 333, "Si": 530, "N": 628}, "debye_temperature_of_the_mean_frequency_K": 1017, "widest_gap_cm-1": 19, "branch_groups": [{"branches": 14, "range_cm-1": [0, 561], "kinetic_energy_percent": {"Mg": 41, "N": 34, "Si": 25}}, {"branches": 6, "range_cm-1": [570, 830], "kinetic_energy_percent": {"N": 67, "Si": 30}}, {"branches": 2, "range_cm-1": [847, 868], "kinetic_energy_percent": {"N": 80, "Si": 20}}, {"branches": 2, "range_cm-1": [887, 1014], "kinetic_energy_percent": {"N": 81, "Si": 18}}], "zero_point_energy_meV_per_atom": 98.6, "vibrational_free_energy_meV_per_atom": {"50 K": 99, "100 K": 98, "200 K": 95, "298 K": 86, "600 K": 31, "1000 K": -94}, "vibrational_entropy_J_per_K_mol_atoms": {"50 K": 0.2, "100 K": 1.3, "200 K": 5.8, "298 K": 10.8, "600 K": 23.8, "1000 K": 35.4}, "isochoric_heat_capacity_J_per_K_mol_atoms": {"50 K": 0.6, "100 K": 3.4, "200 K": 10.1, "298 K": 15.0, "600 K": 21.5, "1000 K": 23.6}, "isochoric_specific_heat_at_298_K_J_per_g_K": 0.748, "mean_on_site_force_constant_N_per_m": {"Mg": 181, "Si": 553, "N": 368}, "rms_displacement_along_one_axis_at_298_K_Å": {"Mg": 0.069, "Si": 0.052, "N": 0.062}, "rms_displacement_along_one_axis_at_0_K_Å": {"Mg": 0.049, "Si": 0.038, "N": 0.049}, "rms_displacement_by_axis_at_298_K_Å": {"Mg": {"c": 0.079, "perpendicular to c": 0.064}, "Si": {"c": 0.054, "perpendicular to c": 0.052}, "N": {"c": 0.066, "perpendicular to c": 0.06}}}, "measured": ["Measured on MgSiN2 (Pna21): Debye temperature 900 K (polycrystal, from elastic constants).", "Measured on MgSiN2 (Pna21): heat capacity 61.72 J/(mol K) (polycrystal, 300 K, adiabatic calorimetry).", "Measured on MgSiN2 (wurtzite-derived orthorhombic, Pna21): highest zone-centre phonon 1026 cm⁻¹ (powder, Raman)."], "structure": {"cell": {"a": 4.592, "c": 8.012}, "sites": [["Mg", "4a", 0, 0, 0], ["Si", "4b", 0, 0, 0.5], ["N", "8d", 0.3126, 0.25, 0.125]], "relaxed_in": "r²SCAN", "starting_structure": "a calculated one from the Materials Project"}, "ground_state": {"method": "r²SCAN", "program": "dft", "energy_above_hull_meV_per_atom": 33, "magnetic_order": "none"}, "notes_on_the_results": {"notes": ["The zone's boundary is listed only where a wave doubles the cell. The softest mode there has 63% of its kinetic energy on Mg, 24% on N and 13% on Si. Mg moves furthest.", "The remaining notes are on the crystal's structure and ground state.", "The crystal lies 33 meV per atom above another structure of this formula, one from the Materials Project in space group Pna2_1."]}, "run_times": {"this_property": ["r²SCAN single point, 31 runs: from 8 s (8 atoms, 128 k-points) to 19 s (16 atoms, 64 k-points) on 4 vCPUs (AMD EPYC), summing to 7.3 min.", "r²SCAN single point, 38 runs (32 atoms, 32 k-points): 9 to 18 s each on 16 vCPUs (AMD EPYC), summing to 7.2 min.", "r²SCAN DFPT permittivity and Born charges with their ground state (8 atoms, 5×5×5 k-mesh, further k-points of its own for the field's response): 11 s on 4 vCPUs (AMD EPYC).", "phonopy, phonon spectrum and thermal properties from given force constants (8 atoms): 3 s on 4 vCPUs (AMD EPYC).", "phonopy, phonon density of states from given force constants (8 atoms): 2 s on 4 vCPUs (AMD EPYC).", "phonopy, phonon dispersion from given force constants (8 atoms): 2 s on 4 vCPUs (AMD EPYC).", "Together these used 2.4 vCPU-hours."]}}